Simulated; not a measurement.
{"formula": "Ba2YMg2Bi4", "space_group": "C2/m", "property": "Bader charges", "method": {"name": "r²SCAN+rVV10, with Bader's analysis of the density", "program": "our DFT code", "known_error": "In our tests on over 100 crystals, our DFT code's and VASP's mean charges of an element differed by 0.01 e in the median, and by about 0.3 e at most, in perchlorates, where our DFT code's match a calculation with all the electrons."}, "notes": ["Sites are numbered by element in the order of the structure's list, and are given only where an element's atoms differ by 0.05 e or more.", "A Bader charge is not an oxidation state: in a salt it's usually smaller, and in an alloy it also counts how the atoms share the space.", "Our own script averages the atoms' charges, and gives any maximum of the density on a bond between two like atoms of a non-metal or metalloid to those atoms.", "Electrons between the atoms, as in an electride, count as an atom's unless the density has a maximum there.", "The values leave out spin–orbit coupling."], "values": {"mean_charges_e": {"Ba": 1.28, "Y": 1.68, "Mg": 1.49, "Bi": -1.81}, "charges_of_unlike_sites_e": {"Bi1": -2.04, "Bi2": -1.58}, "mean_basin_volumes_Å3": {"Ba": 29.9, "Y": 18.3, "Mg": 8.0, "Bi": 52.0}}, "structure": {"cell": {"a": 17.036, "b": 4.853, "c": 7.753, "beta": 109.43}, "sites": [["Ba", "4i", 0.1359, 0, 0.5861], ["Y", "2a", 0, 0, 0], ["Mg", "4i", 0.3295, 0, 0.0111], ["Bi", "4i", 0.2028, 0, 0.2026], ["Bi", "4i", 0.5009, 0, 0.731]], "relaxed_in": "r²SCAN+rVV10", "starting_structure": "a calculated one from the Alexandria database"}, "ground_state": {"method": "r²SCAN+rVV10", "program": "our DFT code", "energy_above_hull_meV_per_atom": 14, "magnetic_order": "none"}, "notes_on_the_results": {"notes": ["The remaining notes are on the crystal's structure and ground state.", "Spin–orbit coupling takes the ground state's density of states at the Fermi level from 0.12 to 0.18 per eV per atom."]}, "run_times": {"this_property": ["Our DFT code, r²SCAN+rVV10 single point with Bader charges (9 atoms, 320 k-points): 21 s on 16 vCPUs (AMD EPYC)."]}}